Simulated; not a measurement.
{"formula": "Pd3Au2Zn", "space_group": "Cmmm", "property": "plasma frequency and Fermi velocity", "method": {"name": "r²SCAN", "program": "The DFT code and BoltzTraP2 26.3.1", "known_error": "In our tests on 28 metals, its plasma frequencies missed the measured ones by 13% in the median and were mostly too high, most of all in the magnets Fe and FeSn, at 1.7 and 2.6 times the measured."}, "notes": ["BoltzTraP2 interpolated the bands from 1283 irreducible k-points. The sums over the Fermi surface are at 300 K, without spin–orbit coupling. The plasma frequency is Drude's, unscreened. All electrons are taken to have one mean free path λ, which isn't calculated. Correlations that make electrons heavier are left out."], "values": {"plasma_frequency_eV": 5.73, "rms_fermi_velocity_1e5_m_per_s": 8.79, "resistivity_times_mean_free_path_1e-16_ohm_m2": 13.7, "lowest_plasma_frequency_eV": 5.65, "highest_plasma_frequency_eV": 5.82, "resistivity_times_mean_free_path_along_best_axis_1e-16_ohm_m2": 13.4, "resistivity_times_mean_free_path_along_worst_axis_1e-16_ohm_m2": 14.1}, "structure": {"cell": {"a": 4.274, "b": 12.841, "c": 6.795}, "sites": [["Pd", "4k", 0, 0, 0.2582], ["Pd", "8n", 0, 0.3267, 0.2743], ["Au", "2b", 0.5, 0, 0], ["Au", "2c", 0.5, 0, 0.5], ["Au", "4i", 0, 0.1672, 0], ["Zn", "4j", 0, 0.1608, 0.5]], "relaxed_in": "r²SCAN", "starting_structure": "a calculated one from the Alexandria database"}, "ground_state": {"method": "r²SCAN", "program": "dft", "energy_above_hull_meV_per_atom": 10, "magnetic_order": "none"}, "notes_on_the_results": {"notes": ["The plasma frequency is 5.82 eV along b, 5.72 along a and 5.65 along c, with a root mean square of 5.73. On their own k-mesh, these sums have 0.25 states per eV and atom at the Fermi level.", "The resistivity times λ is 13.4 × 10⁻¹⁶ Ω m² along b, 13.7 along c and 14.1 along a, with a harmonic mean of 13.7."]}, "run_times": {"this_property": ["r²SCAN single point with band energies, 8 runs (12 atoms, 216 k-points): from 14 s (bands at 83 k-points) to 42 s (bands at 478 k-points) on 16 vCPUs (Intel Xeon), summing to 3.9 min.", "BoltzTraP2, band interpolation and Boltzmann transport, 4 runs (12 atoms, 7 bands): from 10 s (192 irreducible k-points) to 16 s (1,283 irreducible k-points) on 4 vCPUs (AMD EPYC), summing to 49 s.", "Together these used 66 vCPU-minutes."]}}